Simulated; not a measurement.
{"formula": "CdSiP2", "space_group": "I-42d", "property": "the optical frequencies, with the atoms that move in each", "method": {"name": "lattice dynamics at Γ, starting from the crystal as relaxed in vdW-DF2", "program": "VASP 6.6.1", "run_in": "vdW-DF2", "as_run": ["VASP calculated the vibrations at Γ from displacements in vdW-DF2, for the relaxed crystal."], "in_general": "The harmonic frequencies at the zone centre of the primitive cell are calculated in the ground state's own method and magnetic order, for a metal or an insulator. They leave out the longitudinal shift, anharmonicity and the rest of the zone, so they can't show that a crystal is stable. Against 15 or more crystals' measurements, r²SCAN's and HSE06's highest frequency was typically 2 or 3% off, more if soft. Our DFT code gives the force constants, or VASP the forces on displaced atoms, from which our own scripts take them. The scripts impose the crystal's symmetry and the acoustic sum rule, and find the modes."}, "notes": ["VASP calculated the vibrations at Γ from displacements in vdW-DF2, for the relaxed crystal."], "values": {"lowest_optical_vibration_at_Γ_in_cm⁻¹": 66, "highest_vibration_at_Γ_without_the_longitudinal_shift_in_cm⁻¹": 422}, "structure": {"cell": {"a": 5.86, "c": 10.763}, "sites": [["Cd", "4a", 0, 0, 0], ["Si", "4b", 0, 0, 0.5], ["P", "8d", 0.2986, 0.25, 0.125]], "relaxed_in": "vdW-DF2", "starting_structure": "a calculated one from the Open Quantum Materials Database"}, "notes_on_the_results": {"notes": ["Optical vibrations at Γ in cm⁻¹, each with the element that has the largest share of its kinetic energy: 66 (×2, 85% Cd), 82 (94% Cd), 100 (38% Cd), 140 (×2, 38% Cd), 234 (×2, 51% P), 255 (×2, 87% P), 273 (100% P), 280 (85% P), 289 (100% P), 299 (62% P), 333 (100% P), 390 (66% Si), 392 (×2, 57% Si), 418 (56% P), 422 (×2, 58% Si). In a polar crystal these are the transverse frequencies.", "Each element's frequency in cm⁻¹, if one of its atoms moved in every primitive cell, all in step, with the other atoms held, as a root mean square over sites and directions: Cd 107, Si 330 and P 290. The root mean square of all the frequencies at Γ, with the three acoustic ones as zero, is 269 cm⁻¹."]}, "run_times": {"this_calculation": ["VASP, vdW-DF2 forces in one displaced cell for Γ phonons, 7 runs (8 atoms, 147 k-points): 69 s to 2.3 min each on 16 vCPUs, summing to 13 min."]}}